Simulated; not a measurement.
{"formula": "Ni5SiSb", "space_group": "P4/mmm", "property": "relaxed structure and formation energy", "method": {"name": "r²SCAN", "program": "dft", "known_error": "On alloys and other crystals with few anions or none in our tests, it missed measured formation enthalpies by 0.05 eV per atom and volumes by 1.5% on average. Its competing phases and elements may have used any of our builds. Put on one zero, their energies agreed within 0.13 meV per atom in nine of ten, but about one magnetic run in fifty ended in another state."}, "notes": ["A learned potential took the relaxation's first steps, and DFT finished it. No distortion of lower symmetry was looked for, except any that an order of spins or orbitals brings, so the crystal may be unstable against one.", "The values with spin–orbit coupling rest on a further run, with no atom moved. All the others leave it out.", "The hull is built from a list of measured and predicted phases of these elements, in the same method. Most of those were relaxed by a learned potential and then loosely by DFT, which in a few left the potential's cell as it was.", "In our tests the cohesive energies of 22 transition metals missed by 0.4 eV per atom on average, and a compound carries its elements' errors in proportion.", "The states at the Fermi level are averaged over about 0.1 eV.", "A label such as Ni1 counts that element's sites, in the structure's order.", "The formation energy is relative to ferromagnetic fcc Ni, diamond Si and rhombohedral Sb.", "Our list of phases has no other structure of this formula, so none was compared."], "structure": {"cell": {"a": 3.714, "c": 6.265}, "sites": [["Ni", "1a", 0, 0, 0], ["Ni", "4i", 0, 0.5, 0.2908], ["Si", "1b", 0, 0, 0.5], ["Sb", "1c", 0.5, 0.5, 0]], "relaxed_in": "r²SCAN", "before_relaxation": {"source": "a calculated one from the Alexandria database", "space_group": "P4/mmm", "cell": {"a": 3.747, "c": 6.353}, "sites": [["Ni", "1a", 0, 0, 0], ["Ni", "4i", 0, 0.5, 0.2915], ["Si", "1b", 0, 0, 0.5], ["Sb", "1c", 0.5, 0.5, 0]]}}, "values": {"formation_energy_eV_per_atom": -0.262, "energy_above_hull_meV_per_atom": 60, "cohesive_energy_eV_per_atom": 4.62, "band_gap_eV": 0.0, "states_at_fermi_level_per_eV_per_atom": 0.45, "unenhanced_sommerfeld_coefficient_mJ_per_K2_per_mol_of_atoms": 1.07, "density_g_per_cm3": 8.52, "volume_Å3_per_atom": 12.35, "magnetic_order": "none", "formation_energy_with_spin_orbit_eV_per_atom": -0.26, "band_gap_with_spin_orbit_eV": 0.0, "states_at_fermi_level_with_spin_orbit_per_eV_per_atom": 0.46, "dimensions_of_bonding": 3, "is_polar": false, "nearest_neighbours_Å": {"Ni–Si": 2.27, "Ni–Ni": 2.6, "Ni–Sb": 2.6}, "neighbours": {"Ni1": "8 Ni at 2.60 Å and 4 Sb at 2.63 Å [cuboctahedron]", "Ni2": "2 Si at 2.27 Å (110° apart), 7 Ni (2 at 2.60, 1 at 2.62 and 4 at 2.63 Å) and 2 Sb at 2.60 Å", "Si": "8 Ni at 2.27 Å [cube]", "Sb": "12 Ni (8 at 2.60 and 4 at 2.63 Å) [cuboctahedron]"}, "shortest_distances_of_other_pairs_Å": {"Si–Si": 3.71, "Sb–Sb": 3.71}, "lowest_mixture_of_other_formulas": [{"formula": "Ni3Si", "space_group": "Pm-3m", "share_of_atoms": 0.571, "formation_energy_eV_per_atom": -0.437, "structure_is_from": "the Materials Project"}, {"formula": "NiSb", "space_group": "P6_3/mmc", "share_of_atoms": 0.286, "formation_energy_eV_per_atom": -0.255, "structure_is_from": "the Materials Project"}, {"formula": "Ni", "share_of_atoms": 0.143}], "energy_above_that_mixture_meV_per_atom": 60}, "notes_on_the_results": {"notes": ["The relaxed crystal is itself among the listed phases, one built by analogy.", "No lower state came from starting with parallel spins."]}, "run_times": {"relaxation_and_ground_state": ["The learned potential PET-OMat, first guess at the structure, which DFT may not use (7 atoms): 10 s on 4 vCPUs (AMD EPYC).", "r²SCAN single point, 5 runs (7 atoms): from 7 s (384 k-points, light settings) to 13 s (384 k-points, spin-polarised, light settings) on 4 vCPUs (AMD EPYC), summing to 54 s.", "r²SCAN relaxation (7 atoms, 392 k-points, 5 steps): 14 s on 4 vCPUs (AMD EPYC).", "r²SCAN single point with band energies (7 atoms, 512 k-points, bands at 233 k-points): 21 s on 4 vCPUs (AMD EPYC).", "r²SCAN single point with density of states (7 atoms, 216 k-points, 1,728-point k-mesh for the density of states): 16 s on 4 vCPUs (AMD EPYC).", "r²SCAN+SOC single point with density of states (7 atoms, 216 k-points, 1,728-point k-mesh for the density of states): 15 s on 16 vCPUs (AMD EPYC).", "Together these used 12 vCPU-minutes."]}}